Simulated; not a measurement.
{"formula": "Ba6Sc2Al4O15", "space_group": "P2/c", "property": "lattice thermal conductivity", "of": {"temperature_K": 600}, "method": {"name": "the phonons' Boltzmann equation with three-phonon, four-phonon and isotope scattering, and wave-like tunnelling between branches, on forces from r²SCAN", "program": "The DFT code, phono3py 4.13 and FourPhonon 1.3, with our own scripts for the force constants", "known_error": "In our tests near 300 K, some in PBEsol, crystals that were too anharmonic for this method or had imaginary modes came out at 0.3 to 4 times the measured value."}, "notes": ["The crystal is taken as perfectly ordered, and any mixing of its elements on one kind of site, as in a solid solution, would usually lower the conductivity, and greatly if their masses differ widely.", "An element's sites are numbered in the order in which the structure lists them.", "Wavevectors q are in the reciprocal axes of the conventional cell.", "The remaining notes are on the crystal's structure and ground state.", "The gap in r²SCAN is typically 20 to 30% too narrow, by our tests."], "caution": "Some of these results are doubtful; see the notes after them.", "values": {"conductivity_W_per_m_K": null}, "structure": {"cell": {"a": 7.756, "b": 5.769, "c": 18.067, "beta": 92.02}, "sites": [["Ba", "2e", 0, 0.2347, 0.25], ["Ba", "2f", 0.5, 0.1926, 0.25], ["Ba", "4g", 0.0276, 0.2475, 0.5884], ["Ba", "4g", 0.4987, 0.2533, 0.5806], ["Sc", "4g", 0.2515, 0.2496, 0.4114], ["Al", "4g", 0.2226, 0.2581, 0.7715], ["Al", "4g", 0.2492, 0.2485, 0.0535], ["O", "2e", 0, 0.7205, 0.25], ["O", "4g", 0.0563, 0.2597, 0.1037], ["O", "4g", 0.2366, 0.0038, 0.4965], ["O", "4g", 0.238, 0.4933, 0.9923], ["O", "4g", 0.2444, 0.023, 0.8347], ["O", "4g", 0.2658, 0.4843, 0.3213], ["O", "4g", 0.3174, 0.1839, 0.6902], ["O", "4g", 0.4674, 0.251, 0.0889]], "relaxed_in": "r²SCAN", "starting_structure": "a guess, made by putting other elements into another crystal's structure, and relaxing or resizing it with learned potentials"}, "ground_state": {"method": "r²SCAN", "program": "dft", "energy_above_hull_meV_per_atom": 0, "magnetic_order": "none"}, "notes_on_the_results": {"notes": ["The conductivity isn't settled, since at 600 K the calculated widths of its phonons are on average 8.2% of their frequencies, and we trust this perturbation theory only up to 8%. The fitted force constants give no imaginary phonon.", "The solution itself came to 1.33 W/(m K), as a mean over directions. That and the figures below may be far off, and count as no values. In our tests, crystals that were too anharmonic mostly came out at 0.4 to 0.9 times their measured conductivities, but CuI at 4 times. The force constants were fitted to the forces in 70 randomly displaced supercells, with Born charges found by perturbation theory with r²SCAN.", "By direction, the solution came to 1.28 W/(m K) along a, 1.30 along b and 1.40 along c, and its principal values are 1.24, 1.30 and 1.45. The lowest lies 26° from a.", "The heat capacity is 2.57 MJ/(m³ K). In displacements as large as classical thermal motion's, the cubic forces are 22% of the harmonic ones. The strongest bonds set that figure, which says little of a loosely held atom. Over all the modes, most of which carry little heat, the phonons' widths are on average 8.2% of their frequencies. Four-phonon collisions make 17% of the scattering of those that carry the heat.", "Half of the heat is carried by phonons below 44 cm⁻¹, and nine tenths below 356, in a spectrum that reaches 907 and whose widest gap runs from 549 to 631. Half is carried by free paths of over 11 nm, in modes that hold 0.23% of the heat capacity. Half is carried by phonons that are faster than 2.9 km/s, and half by those that live longer than 3.6 ps. These medians follow whichever modes still carry the heat, so more scattering can raise them.", "By frequency, in steps of 50 cm⁻¹ from zero, the shares of the heat are 58, 14, 3, 3, 4, 4, 4, 2, 2 and 3%, with 3% above 500. By branch, counted from the lowest at each wavevector, the first 6 carry 25, 19, 15, 2, 3 and 2%, and the other 156 together 35%.", "These are the 8 modes with the largest shares of the heat on this mesh of 75 wavevectors, each with its number of equivalent wavevectors, its frequency, speed and lifetime, and their joint share: branch 1 at q = (0, 0, 1/3), ×2, 22 cm⁻¹, 3.4 km/s, 33 ps, 9.9%; branch 3 at q = (0, 0, 1/3), ×2, 36 cm⁻¹, 5.7 km/s, 10 ps, 8.6%; branch 1 at q = (1/5, 0, 0), ×2, 31 cm⁻¹, 3.4 km/s, 14 ps, 6.1%; branch 2 at q = (0, 0, 1/3), ×2, 23 cm⁻¹, 3.6 km/s, 17 ps, 5.8%; branch 1 at q = (0, 1/5, 0), ×2, 38 cm⁻¹, 2.9 km/s, 7.5 ps, 3.7%; branch 2 at q = (1/5, 0, 0), ×2, 31 cm⁻¹, 3.6 km/s, 6.3 ps, 3.2%; branch 2 at q = (0, 1/5, 0), ×2, 41 cm⁻¹, 2.9 km/s, 6.2 ps, 3.1%; branch 2 at q = (1/5, 0, −1/3), ×2, 35 cm⁻¹, 3.1 km/s, 8.8 ps, 2.8%. The modes nearest Γ also stand for the longer waves that the mesh misses, so their shares, and those of the lowest frequencies, depend on the mesh. The four-phonon rates are sampled at random, so the lifetime and share of a mode that is scattered mostly that way can be far off.", "It would be 11% higher without four-phonon scattering, the same with one isotope of each element, and the same by relaxation times. Tunnelling between modes gives 53% of it, or 0.71 W/(m K), which is left out of the shares of the heat above. Our own correction for the longest sound waves, which phono3py's mesh samples poorly, gives 7% of the conductivity. In grains of 100 nm, whose walls scatter every phonon, it is 1.21 W/(m K), or 91% as much. That includes 0.71 W/(m K) of tunnelling, which was calculated again with the walls' scattering added to the modes' widths. Of the heat in those grains, tunnelling aside, half is carried below 52 cm⁻¹ and nine tenths below 406, and the lowest three branches carry 50%. With tunnelling, the conductivity within such a grain is 1.19 W/(m K) along a, 1.25 along b and 1.18 along c. Tunnelling isn't calculated again for the mean values without four-phonon scattering and with one isotope of each element, but is held at 0.71 W/(m K).", "By the fitted force constants, the lowest optical mode at Γ is 41 cm⁻¹, with 92% of its kinetic energy on Ba (42% on Ba1 and 41% on Ba2); and the lowest mode of the waves that double the cell, at q = (0, 0, 1/2), is 32 cm⁻¹, moving the atoms mostly along b, with 70% of its kinetic energy on Ba (23% on Ba4 and 23% on Ba3) and 16% on O. Under 40 cm⁻¹ the fit can be off by tens of cm⁻¹, and can hide a weak instability. A mode can be low because its atoms are heavy, so these shares needn't show which atom is held most loosely.", "At 600 K its phonons are strongly damped. Heat then also shifts their frequencies, which is left out, and can change the value by a third or more.", "A separate calculation of its harmonic spectrum, by frozen waves, found no imaginary mode at its own wavevectors."]}, "run_times": {"this_property": ["Drawing of randomly displaced supercells: 9 s on 4 vCPUs (AMD EPYC).", "r²SCAN single point, 74 runs: from 19 s (162 atoms, 2 k-points) to 6.2 min (270 atoms, 3 k-points) on 16 vCPUs (Intel Xeon), summing to 80 min.", "r²SCAN DFPT permittivity and Born charges with their ground state (54 atoms, 12 k-points, further k-points of its own for the field's response): 30 s on 16 vCPUs (AMD EPYC).", "phono3py and FourPhonon, phonon Boltzmann transport with three-phonon scattering and randomly sampled four-phonon processes, after a fit of force constants to given forces (54 atoms, 75 three-phonon q-points): 23 min on 16 vCPUs (Intel Xeon).", "Together these used 28 vCPU-hours."]}}